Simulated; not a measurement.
{"material": "amorphous SiO₂/largely crystalline HfO₂ with an oxide layer of Y, at 10.9×10¹⁴ cations/cm²", "family": "thinner and thicker dipole layers between amorphous silica and largely crystalline hafnia", "design": {"dopant": "Y", "codopant": null, "share": 50, "cations": 12}, "added_cations_1e14_per_cm2": {"Y": 10.88}, "method": "Learned potentials made this structure. NEP89 quenched the two films, and PET-MAD relaxed them, and then, with every mass set to 25 u, melted the middle of the stack at 5000 K, held it at 3200 K for 4.5 ps, cooled it to 1400 K in 9 ps and then to 100 K, and relaxed it. r²SCAN at 500 eV (PAW, Γ point, dipole correction) then relaxed it for up to 12 steps, towards 0.12 eV/Å. Atoms tagged 0 stayed where the potentials put them, and those tagged 2 moved as one body. The undoped stacks' and crystalline oxides' values were calculated beforehand in the DFT code, with the same PAW files. A threshold shift is the vacuum step of a blank, which is the same stack with a layer of HfO₂, less this stack's. The blank's layer has as many cations as this one. What HSE06 adds to the blank is taken from a blank with eight. No cell was tested for whether bonds still join the silica to the hafnia.", "check_against_measurements": "At this dose the method failed its check. With La, Al and Y, mean shifts from the blank were 0.37 V off, where predicting no shift gives 0.29, though the three came out in the measured order. From the stack with no layer, which wasn't the check's zero, they were 0.20 V off. The measured values were interpolated or scaled from other doses, and the other elements and quantities are unchecked at this one. Measured with Y alone, in other stacks: −0.14 V for 0.1 nm of its oxide, and −0.22 V for 0.7 nm (Zheng et al., IEEE Transactions on Electron Devices, 2022).", "limits": "There is no silicon channel, gate metal or fixed charge, and the layer was put at the interface by hand. The potentials have no explicit long-range electrostatics. PET-MAD's energies favour large dipoles more than r²SCAN's do, so it probably exaggerates differences between layers. The slab's free faces can set its gap. The melt's height is fixed by an assumed volume for each oxide, which the added thickness mostly repeats.", "note": "This is one small glass. Its step scatters from glass to glass by 0.6 to 1.2 V, depending on the layer, so only the mean of many is a prediction. A state's shares are as the DFT code divides it among the atoms, and another division would give other shares.", "zero_of_the_shifts": "The blank only adds HfO₂ to HfO₂, which should shift nothing, yet its vacuum step lies 0.41 ± 0.05 V from that of the stack with no layer, for an unknown cause. So the zero of these shifts is unsure by about that much, and those from the blank were mostly more negative than the measured ones.", "threshold_shift_of_all_cells_V": {"mean": -0.667, "standard_error": 0.079, "cells": 128, "mean_from_the_stack_with_no_layer": -0.257}, "r2SCAN": {"vacuum_step_hafnia_less_silica_eV": -1.46, "slab_gap_eV": 4.313, "highest_filled_state_shares": {"O": 0.93, "Si": 0.0, "Hf": 0.02, "Y": 0.04}, "lowest_empty_state_shares": {"O": 0.4, "Si": 0.0, "Hf": 0.6, "Y": 0.0}, "threshold_shift_V": 0.76, "largest_force_left_eV_per_angstrom": 0.088, "dopants": {"Y": {"effective_coordination_number": 5.19, "oxygen_bond_angstrom": 2.262, "share_of_its_oxygens_on_Si": 0.5, "share_of_its_oxygens_on_Hf": 0.42}}, "Si_O_Si_bridges": 39, "oxygens_on_one_Si": 18, "O_O_bonds": 0}, "structure_from_the_learned_potentials": {"cell_angstrom": [10.5, 10.5, 31.0], "elements": "O O O O O O Si Si O Si Si O Si Si O O O Si O O O O O Si O Si O O O O O O Si O O Si Si Si O Si O O O O Si O O O Si O O Si Si Si O Si O O O Si O Si O O O Si O O O Si O O O Hf O Hf O O Hf O O O O O Hf Hf O O O O O O Hf O Hf O O O O Hf O O O O O O Hf Hf Hf Hf O O Hf O O O Hf Hf O O O Hf O O O Hf Hf Hf O Hf O O O Hf Hf O O Hf O O O O O Hf Y Y O O O O O O O Y Y Y O O O Y Y O O O O O Y Y Y O O Y O Y", "tags": "010010110101110000001111100001100101110110010101000011100010001111111111211221122212122212112112111122211112121122222122212122222121121112112111111111111111111111111111111111", "positions_angstrom": [[6.141, 8.973, 7.621], [0.074, 7.336, 15.191], [9.391, 1.949, 9.381], [10.166, 5.298, 6.575], [0.979, 7.844, 10.308], [6.963, 2.756, 8.734], [8.334, 3.193, 9.526], [1.006, 9.92, 13.643], [1.742, 6.793, 5.803], [5.052, 8.721, 10.518], [8.683, 5.002, 7.181], [1.709, 0.322, 12.459], [2.656, 1.618, 12.499], [5.659, 5.077, 14.056], [5.403, 3.307, 6.776], [3.148, 7.397, 7.98], [1.824, 9.548, 8.304], [3.17, 6.574, 6.575], [3.683, 3.306, 8.754], [4.172, 9.455, 9.37], [6.673, 8.507, 10.474], [2.055, 2.796, 13.441], [8.788, 0.256, 11.436], [3.338, 3.551, 10.33], [4.516, 7.154, 10.573], [0.199, 6.823, 6.325], [8.494, 9.266, 6.897], [4.538, 7.1, 5.847], [6.724, 8.22, 5.326], [3.99, 1.152, 13.399], [6.689, 4.139, 13.217], [7.877, 6.436, 6.96], [0.592, 8.653, 8.891], [2.154, 4.434, 10.907], [10.077, 9.801, 9.375], [9.021, 0.407, 9.878], [0.114, 7.584, 11.661], [7.337, 2.821, 12.493], [7.638, 0.006, 9.135], [7.512, 7.395, 11.353], [9.823, 6.748, 17.671], [3.407, 5.007, 6.827], [8.854, 4.558, 8.755], [0.713, 6.376, 12.676], [5.357, 8.448, 6.264], [6.828, 5.99, 10.866], [4.016, 9.436, 6.606], [6.226, 10.272, 13.893], [8.147, 7.855, 6.115], [7.968, 3.675, 6.496], [6.979, 1.038, 6.788], [7.304, 10.127, 7.609], [5.347, 0.471, 12.747], [5.341, 5.753, 10.256], [3.238, 2.075, 11.058], [4.506, 4.257, 7.742], [0.11, 7.644, 7.727], [5.345, 5.358, 8.656], [9.119, 7.289, 11.103], [3.329, 9.028, 8.055], [9.567, 7.525, 5.347], [6.842, 2.643, 7.124], [8.008, 3.359, 11.106], [8.363, 2.112, 13.53], [4.818, 9.706, 11.823], [8.587, 6.673, 18.694], [4.637, 4.447, 10.979], [7.415, 7.868, 12.896], [6.443, 5.942, 15.197], [0.435, 6.031, 14.327], [0.089, 8.848, 12.722], [4.815, 6.276, 13.297], [10.298, 3.601, 25.672], [3.167, 9.348, 20.219], [3.302, 7.854, 21.676], [10.296, 10.291, 24.147], [5.046, 9.173, 23.86], [6.846, 5.362, 21.992], [5.005, 6.733, 21.512], [5.045, 6.451, 23.66], [5.047, 3.921, 23.85], [6.794, 3.602, 25.67], [3.464, 4.421, 18.089], [8.546, 9.176, 23.854], [5.028, 1.49, 21.509], [6.796, 5.04, 24.14], [10.298, 6.407, 25.612], [10.294, 1.158, 25.624], [6.803, 2.51, 21.801], [1.545, 9.171, 23.855], [1.541, 5.388, 19.989], [3.328, 5.323, 21.927], [1.545, 7.699, 25.244], [3.306, 2.612, 21.779], [3.36, 4.052, 20.163], [8.547, 3.926, 23.858], [4.986, 8.376, 16.485], [1.426, 0.241, 20.017], [4.739, 1.085, 16.483], [6.744, 9.417, 20.215], [5.054, 1.2, 23.663], [8.546, 6.454, 23.658], [3.293, 8.847, 25.674], [6.777, 7.856, 21.571], [4.922, 8.103, 19.637], [10.405, 9.797, 18.023], [4.867, 10.042, 17.591], [1.546, 2.452, 25.249], [8.529, 6.741, 21.64], [5.045, 7.7, 25.247], [1.604, 2.813, 19.909], [3.265, 0.05, 21.941], [10.298, 5.038, 24.141], [3.296, 6.404, 25.616], [1.55, 6.448, 23.658], [10.294, 8.848, 25.671], [3.296, 10.285, 24.146], [10.328, 9.398, 20.223], [6.795, 6.408, 25.615], [6.796, 8.849, 25.673], [8.547, 1.206, 23.663], [1.587, 1.51, 21.596], [1.548, 3.919, 23.854], [5.026, 5.49, 19.936], [3.297, 3.599, 25.671], [3.297, 5.037, 24.141], [8.545, 7.704, 25.242], [5.048, 2.454, 25.245], [3.298, 1.157, 25.615], [8.578, 1.486, 21.551], [1.542, 1.199, 23.666], [5.001, 2.838, 19.945], [1.488, 8.159, 19.95], [6.796, 10.291, 24.148], [10.369, 4.035, 20.276], [8.547, 0.043, 20.087], [10.21, 7.876, 21.667], [8.546, 2.453, 25.249], [8.712, 5.541, 19.904], [10.304, 0.045, 21.992], [6.8, 1.159, 25.623], [10.362, 2.6, 21.804], [2.981, 9.697, 18.14], [1.529, 6.726, 21.491], [4.693, 6.518, 17.902], [1.47, 8.558, 16.8], [1.997, 9.392, 14.776], [10.257, 5.347, 21.982], [7.948, 8.724, 15.448], [4.44, 4.11, 14.533], [1.816, 5.348, 14.807], [8.674, 2.835, 19.992], [1.526, 2.631, 16.329], [5.796, 8.113, 14.467], [8.434, 10.066, 13.353], [10.126, 2.552, 14.834], [6.18, 1.697, 12.091], [6.794, 9.842, 18.194], [7.244, 6.378, 17.851], [6.817, 4.002, 20.241], [0.556, 1.749, 18.052], [9.73, 4.957, 14.634], [4.969, 0.102, 19.92], [6.722, 0.022, 21.944], [10.451, 3.879, 18.256], [9.341, 1.643, 16.621], [3.494, 2.391, 15.412], [1.555, 5.011, 17.307], [8.529, 10.186, 17.006], [10.318, 0.307, 14.34], [2.632, 6.896, 17.327], [2.89, 5.041, 12.886], [8.519, 8.015, 19.662], [8.492, 6.605, 15.813]]}, "structure_after_r2SCAN": {"cell_angstrom": [10.5, 10.5, 31.0], "elements": "O O O O O O Si Si O Si Si O Si Si O O O Si O O O O O Si O Si O O O O O O Si O O Si Si Si O Si O O O O Si O O O Si O O Si Si Si O Si O O O Si O Si O O O Si O O O Si O O O Hf O Hf O O Hf O O O O O Hf Hf O O O O O O Hf O Hf O O O O Hf O O O O O O Hf Hf Hf Hf O O Hf O O O Hf Hf O O O Hf O O O Hf Hf Hf O Hf O O O Hf Hf O O Hf O O O O O Hf Y Y O O O O O O O Y Y Y O O O Y Y O O O O O Y Y Y O O Y O Y", "tags": "010010110101110000001111100001100101110110010101000011100010001111111111211221122212122212112112111122211112121122222122212122222121121112112111111111111111111111111111111111", "positions_angstrom": [[6.141, 8.973, 7.621], [-0.128, 7.311, 14.924], [9.391, 1.949, 9.381], [10.166, 5.298, 6.575], [0.98, 7.795, 10.25], [6.963, 2.756, 8.734], [8.332, 3.192, 9.519], [0.95, 9.899, 13.44], [1.742, 6.793, 5.803], [5.011, 8.706, 10.522], [8.683, 5.002, 7.181], [1.676, 0.314, 12.298], [2.588, 1.632, 12.466], [5.465, 5.123, 13.838], [5.403, 3.307, 6.776], [3.148, 7.397, 7.98], [1.824, 9.548, 8.304], [3.17, 6.574, 6.575], [3.683, 3.306, 8.754], [4.172, 9.455, 9.37], [6.63, 8.508, 10.496], [1.906, 2.814, 13.33], [8.762, 0.275, 11.422], [3.265, 3.534, 10.289], [4.458, 7.157, 10.508], [0.199, 6.823, 6.325], [8.494, 9.266, 6.897], [4.538, 7.1, 5.847], [6.724, 8.22, 5.326], [3.897, 1.167, 13.37], [6.553, 4.167, 13.105], [7.877, 6.436, 6.96], [0.592, 8.653, 8.891], [2.026, 4.394, 10.772], [10.077, 9.801, 9.375], [9.021, 0.409, 9.875], [0.037, 7.558, 11.541], [7.203, 2.824, 12.416], [7.638, 0.006, 9.135], [7.466, 7.356, 11.317], [9.579, 6.593, 17.331], [3.407, 5.007, 6.827], [8.854, 4.558, 8.755], [0.595, 6.318, 12.511], [5.357, 8.448, 6.264], [6.76, 5.966, 10.846], [4.016, 9.436, 6.606], [6.156, 10.32, 13.827], [8.147, 7.855, 6.115], [7.968, 3.675, 6.496], [6.979, 1.038, 6.788], [7.304, 10.127, 7.609], [5.241, 0.516, 12.708], [5.271, 5.748, 10.247], [3.208, 2.085, 11.035], [4.506, 4.257, 7.742], [0.11, 7.644, 7.727], [5.345, 5.358, 8.656], [9.05, 7.278, 10.972], [3.329, 9.028, 8.055], [9.567, 7.525, 5.347], [6.842, 2.643, 7.124], [7.964, 3.369, 11.082], [8.176, 2.082, 13.464], [4.75, 9.639, 11.866], [8.315, 6.574, 18.313], [4.518, 4.471, 10.962], [7.391, 7.749, 12.886], [6.134, 6.009, 15.024], [0.244, 5.973, 14.128], [0.014, 8.834, 12.555], [4.635, 6.315, 13.055], [9.978, 3.506, 25.239], [2.859, 9.249, 19.842], [2.99, 7.743, 21.28], [9.976, 10.197, 23.713], [4.726, 9.078, 23.426], [6.509, 5.262, 21.544], [4.694, 6.618, 21.061], [4.725, 6.356, 23.227], [4.727, 3.827, 23.417], [6.474, 3.507, 25.236], [3.156, 4.166, 17.534], [8.226, 9.082, 23.421], [4.721, 1.404, 21.089], [6.476, 4.945, 23.707], [9.978, 6.313, 25.179], [9.974, 1.063, 25.19], [6.477, 2.427, 21.363], [1.225, 9.077, 23.422], [1.242, 5.29, 19.513], [3.012, 5.216, 21.473], [1.225, 7.604, 24.81], [3.012, 2.538, 21.353], [3.061, 3.933, 19.719], [8.227, 3.832, 23.424], [4.66, 8.38, 16.118], [1.127, 0.144, 19.655], [4.52, 1.187, 16.312], [6.416, 9.298, 19.825], [4.734, 1.106, 23.229], [8.226, 6.359, 23.224], [2.973, 8.753, 25.241], [6.475, 7.751, 21.169], [4.632, 8.0, 19.29], [10.171, 9.692, 17.702], [4.55, 10.045, 17.246], [1.226, 2.358, 24.815], [8.218, 6.646, 21.228], [4.725, 7.606, 24.813], [1.305, 2.727, 19.52], [2.958, -0.032, 21.538], [9.978, 4.943, 23.707], [2.976, 6.31, 25.182], [1.23, 6.354, 23.224], [9.974, 8.754, 25.238], [2.976, 10.191, 23.712], [10.027, 9.291, 19.841], [6.475, 6.313, 25.182], [6.476, 8.755, 25.239], [8.227, 1.111, 23.23], [1.285, 1.432, 21.193], [1.228, 3.825, 23.42], [4.684, 5.38, 19.453], [2.977, 3.504, 25.238], [2.977, 4.943, 23.708], [8.225, 7.609, 24.809], [4.728, 2.359, 24.812], [2.978, 1.062, 25.182], [8.251, 1.378, 21.117], [1.222, 1.104, 23.232], [4.685, 2.723, 19.496], [1.183, 8.061, 19.557], [6.476, 10.197, 23.714], [10.039, 3.922, 19.874], [8.24, -0.04, 19.604], [9.904, 7.766, 21.272], [8.226, 2.359, 24.816], [8.395, 5.435, 19.51], [9.955, -0.051, 21.574], [6.48, 1.064, 25.19], [10.042, 2.492, 21.389], [2.672, 9.682, 17.79], [1.224, 6.613, 21.058], [4.488, 6.487, 17.423], [1.233, 8.491, 16.489], [1.929, 9.254, 14.518], [9.965, 5.247, 21.555], [7.814, 8.763, 15.292], [4.245, 4.171, 14.291], [1.598, 5.287, 14.67], [8.346, 2.734, 19.592], [1.245, 2.542, 16.087], [5.524, 8.166, 14.161], [8.354, 10.073, 13.327], [10.01, 2.537, 14.617], [6.047, 1.716, 11.97], [6.424, 9.689, 17.84], [6.967, 6.351, 17.483], [6.496, 3.906, 19.784], [0.31, 1.601, 17.73], [9.524, 4.926, 14.394], [4.65, 0.006, 19.525], [6.431, -0.061, 21.518], [10.104, 3.759, 17.891], [9.109, 1.555, 16.342], [3.316, 2.723, 15.574], [1.167, 5.019, 17.066], [8.243, 10.182, 16.874], [10.297, 0.298, 14.161], [2.396, 6.831, 17.083], [2.703, 5.031, 12.733], [8.246, 7.925, 19.268], [8.24, 6.642, 15.435]]}, "run_times": ["melt and quench of 2 cells with the learned potential PET-MAD, 64 runs (174 atoms): 2,222 to 5,512 s each on 4 vCPUs (AMD EPYC, Intel Xeon).", "r²SCAN relaxation, 128 runs (174 atoms): 111 to 937 s each on 16 vCPUs (AMD EPYC, Intel Xeon).", "HSE06 single point, 4 runs (174 atoms): 446 to 554 s each on 16 vCPUs (AMD EPYC)."]}